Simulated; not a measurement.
{"series": "Planar faults in L1₀ FeNi", "what_changes": "the fault or slip", "about": "These values are gathered from the members' own records, and the series may have further members that aren't given here. A pair of members is compared in the methods that have both. The methods disagree on it if two put it in opposite orders, each by more than any stated margin, and it's otherwise too close to tell if one is within that margin. Signs are counted likewise. A percentage is null where the mean size is within the margin. Agreement between methods doesn't show that they're right.", "quantities": [{"quantity": "the fault's energy, in mJ/m²", "methods_and_checks": [{"for": ["antiphase boundary on (1 0 0), with a shift of 1/2[0 1 1]", "antiphase boundary on (1 1 1), with a shift of 1/2[1 0 -1]", "complex stacking fault on (1 1 1), with a shift of 1/6[-2 1 1]", "superlattice extrinsic stacking fault on (1 1 1), with a shift of 1/6[1 1 -2] on each of two neighbouring planes", "superlattice intrinsic stacking fault on (1 1 1), with a shift of 1/6[1 1 -2]"], "about": "This method missed its check against measurements. On 15 faults in eight ordered metals the median error was 41% (57 mJ/m²), 13 were too high, seven of them twofold or more, and only 52 of 75 pairs were in the right order."}, {"for": ["coherent twin boundary on (1 1 1)"], "about": "Boundaries of this sort haven't been checked against measurements."}], "members": [{"member": "antiphase boundary on (1 0 0), with a shift of 1/2[0 1 1]"}, {"member": "antiphase boundary on (1 1 1), with a shift of 1/2[1 0 -1]"}, {"member": "coherent twin boundary on (1 1 1)"}, {"member": "complex stacking fault on (1 1 1), with a shift of 1/6[-2 1 1]"}, {"member": "superlattice extrinsic stacking fault on (1 1 1), with a shift of 1/6[1 1 -2] on each of two neighbouring planes"}, {"member": "superlattice intrinsic stacking fault on (1 1 1), with a shift of 1/6[1 1 -2]"}]}]}